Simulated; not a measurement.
{"material": "amorphous Hf₆₂Sr₂₃Lu₁₅ oxide", "family": "amorphous high-κ oxides", "design": {"base": "Hf", "second": "Lu", "second_percent": 15, "third": "Sr", "third_percent": 23, "fourth": null, "fourth_percent": 0, "nitrogen": 0}, "nominal_atomic_percent": {"Hf": 23.01, "Lu": 5.57, "O": 62.89, "Sr": 8.53}, "method": "One cell of this glass, which learned potentials quenched from the melt and DFT then relaxed. One cell's values scatter about the glass's. Springs kept the hot anions from pairing. So fast a quench leaves more disorder than a real glass has, and the composition may really crystallise or unmix. VASP then calculated the cells in r²SCAN+rVV10 at one k-point, without spin. A cell counts as relaxed if no force is over 0.15 eV/Å. A learned potential proposes how the ions follow a strain or a field, and directions in which it slides are pinned. That can leave one cell's modulus a fifth too high. The moduli are Voigt's averages, an upper bound. Neighbours are counted within 1.32 times the cation's usual distance to its three nearest anions, and their means are over the cations. The mean bond length averages each kind of bond's median. The formation energy is from the elements' crystals and molecules, whose runs had their own cutoff and k-meshes, with no correction. The electrons' responses are plain r²SCAN's. The spectrum is of independent electrons on a finer mesh, with the empty bands raised by HSE06's shift. Tauc's line is fitted where α is 30,000 to 200,000 per cm, and no gap is given where it ends well below the cells' lowest transitions. The index is at 633 nm, from ε∞ in a finite field, with that spectrum's dispersion.", "check_against_measurements": {"summary": "Against measurements on dense films and bulk glasses of oxides and oxynitrides, this method's mean error, and its root-mean-square error in a change, were: density 1% low and 5% (45 cases); Young's modulus 18% low and 21% (29 cases); index 1% high and 3% (34 cases); dielectric constant κ 3% low and 37% (76 cases); Tauc gap 13% low and 23% (31 cases, and 1 with no value). Over amorphous materials of all sorts, they were 1% high and 2% for 50 bond lengths, and 1% high and 13% for 53 coordination numbers. No formation energy or thermal conductivity was compared.", "properties": {"density": {"bar": "met", "least_change_taken_as_resolved": "12%"}, "Young's modulus": {"bar": "missed, with an error in a change of 21% (23% among films), against a bar of 11% and 64% for predicting no change", "least_change_taken_as_resolved": "26%"}, "refractive index": {"bar": "missed, with an error in a change of 4.1% among films, against a bar of 3.5% and 19% for predicting no change", "least_change_taken_as_resolved": "7%"}, "dielectric constant κ": {"bar": "missed, with an error in a change of 37% (45% among films), against a bar of 15% and 90% for predicting no change", "least_change_taken_as_resolved": "57%"}, "Tauc gap": {"bar": "missed, with an error in a change of 23%, against a bar of 9% and 39% for predicting no change", "least_change_taken_as_resolved": "26%"}, "mean bond length": {"bar": "missed, with an error in a change of 2.7% among films, against a bar of 2% and 22% for predicting no change", "least_change_taken_as_resolved": "4%"}, "mean coordination number": {"bar": "missed, with an error in a change of 13% (15% among films), against a bar of 10% and 69% for predicting no change", "least_change_taken_as_resolved": "17%"}}}, "atoms_in_the_cell": {"Hf": 23, "Lu": 4, "O": 61, "Sr": 9}, "density_g_per_cm3": 8.009, "youngs_modulus_gpa": 104.829, "mean_coordination": 6.25, "mean_bond_length_angstrom": 2.246, "formation_energy_ev_per_atom": -3.647, "static_dielectric_constant": 16.188, "refractive_index": 1.973, "tauc_gap_ev": 5.416, "bulk_modulus_gpa": 88.107, "shear_modulus_gpa": 40.266, "electronic_dielectric_constant": 3.785, "hse06_gap_between_levels_at_gamma_ev": 4.906, "failures": [], "structure_from_the_learned_potential": {"cubic_cell_side_angstrom": 11.152, "positions_angstrom": {"Hf": [[2.479, 10.19, 9.513], [0.756, 4.303, 3.365], [10.993, 2.148, 5.614], [10.067, 1.251, 10.173], [5.939, 4.88, 6.182], [9.491, 1.458, 2.151], [5.268, 0.669, 10.946], [5.636, 8.502, 4.542], [10.695, 9.501, 0.037], [7.768, 9.981, 9.01], [2.229, 2.63, 9.867], [7.909, 7.694, 6.636], [4.187, 3.365, 1.471], [4.699, 7.684, 8.943], [7.297, 3.422, 0.561], [10.995, 4.365, 0.35], [7.753, 9.321, 1.552], [5.686, 6.287, 0.912], [10.711, 10.29, 7.825], [5.255, 4.242, 9.287], [3.411, 6.287, 3.868], [0.735, 7.411, 8.867], [7.816, 2.802, 4.652]], "Lu": [[5.825, 0.562, 3.001], [3.462, 9.267, 1.889], [9.942, 5.26, 6.315], [3.674, 2.781, 4.706]], "O": [[3.763, 1.054, 5.802], [11.022, 2.922, 1.882], [8.472, 6.129, 7.672], [0.258, 6.541, 7.246], [10.708, 0.307, 0.796], [6.554, 9.383, 6.057], [5.829, 3.246, 4.893], [3.967, 9.43, 8.422], [1.455, 5.871, 4.474], [9.283, 7.239, 5.239], [0.124, 5.959, 10.196], [4.689, 9.973, 3.51], [4.031, 4.971, 5.426], [3.553, 10.546, 0.055], [6.832, 8.224, 8.735], [6.927, 0.946, 4.738], [5.912, 1.908, 1.326], [8.615, 1.85, 0.192], [2.639, 0.896, 8.95], [0.098, 2.792, 9.919], [2.716, 6.949, 8.915], [8.559, 9.953, 10.821], [8.947, 9.441, 7.218], [2.632, 7.353, 2.319], [9.164, 0.409, 8.612], [7.373, 8.698, 3.431], [6.003, 10.37, 1.077], [0.315, 10.951, 9.633], [3.299, 3.795, 8.763], [10.421, 1.004, 3.816], [1.496, 2.638, 4.367], [8.143, 2.895, 2.657], [6.014, 3.473, 7.597], [10.272, 4.014, 4.437], [6.086, 2.622, 10.188], [1.893, 3.816, 0.363], [6.027, 4.454, 1.866], [0.213, 5.627, 1.905], [3.914, 1.794, 2.855], [0.224, 0.234, 6.35], [3.63, 1.986, 0.041], [7.869, 4.662, 5.417], [6.687, 5.17, 10.504], [10.199, 8.573, 9.399], [7.374, 7.351, 0.97], [3.094, 4.405, 2.849], [4.292, 4.887, 0.034], [5.229, 6.906, 2.875], [5.189, 5.932, 8.001], [6.442, 6.802, 5.488], [9.038, 2.007, 5.998], [6.228, 11.148, 9.266], [4.61, 7.612, 10.938], [1.283, 9.242, 7.899], [1.823, 9.925, 2.997], [8.177, 11.107, 2.472], [0.258, 3.62, 6.864], [3.734, 7.883, 5.069], [1.389, 8.761, 10.815], [9.014, 4.514, 0.349], [9.855, 8.682, 1.622]], "Sr": [[8.637, 6.511, 10.045], [2.354, 6.286, 0.222], [8.701, 10.554, 4.875], [5.75, 1.052, 6.962], [0.405, 7.853, 3.243], [2.23, 5.173, 7.024], [2.626, 10.173, 5.629], [1.56, 1.025, 2.386], [7.975, 6.221, 3.419]]}}, "structure_relaxed_by_dft": {"cubic_cell_side_angstrom": 11.085, "positions_angstrom": {"Hf": [[2.404, 10.098, 9.434], [0.83, 4.261, 3.348], [11.062, 2.135, 5.661], [9.937, 1.204, 10.103], [6.009, 4.787, 6.049], [9.379, 1.507, 2.141], [5.182, 0.661, 10.902], [5.614, 8.437, 4.53], [10.591, 9.428, 0.069], [7.698, 9.881, 8.946], [2.15, 2.64, 9.686], [7.886, 7.582, 6.561], [4.096, 3.384, 1.366], [4.653, 7.65, 8.868], [7.2, 3.414, 0.584], [10.889, 4.317, 0.373], [7.642, 9.282, 1.514], [5.628, 6.287, 0.865], [10.598, 10.198, 7.761], [5.24, 4.244, 9.17], [3.416, 6.252, 3.813], [0.667, 7.327, 8.8], [8.026, 2.685, 4.711]], "Lu": [[5.869, 0.668, 3.122], [3.591, 9.193, 1.887], [9.839, 4.84, 6.506], [3.686, 2.76, 4.656]], "O": [[3.835, 1.048, 5.758], [10.97, 2.864, 1.923], [8.311, 5.963, 7.607], [0.167, 6.344, 7.248], [10.613, 0.307, 0.835], [6.533, 9.25, 6.075], [5.923, 3.09, 4.832], [3.92, 9.387, 8.344], [1.52, 5.835, 4.465], [9.236, 7.43, 5.125], [0.071, 5.895, 10.162], [4.691, 10.003, 3.616], [4.102, 4.899, 5.296], [3.429, 10.51, 0.073], [6.768, 8.122, 8.744], [7.122, 0.86, 4.9], [5.877, 1.879, 1.308], [8.534, 1.873, 0.208], [2.511, 0.873, 8.84], [0.014, 2.767, 9.89], [2.659, 6.919, 8.86], [8.504, 9.972, 10.767], [8.868, 9.336, 7.19], [2.575, 7.342, 2.315], [9.053, 0.401, 8.511], [7.3, 8.642, 3.374], [5.851, 10.269, 1.142], [0.256, 10.855, 9.584], [3.318, 3.764, 8.646], [9.786, 1.367, 4.093], [1.493, 2.479, 4.254], [8.024, 2.918, 2.64], [6.087, 3.461, 7.537], [10.361, 4.048, 4.523], [5.978, 2.607, 10.129], [1.88, 3.775, 0.333], [5.884, 4.458, 1.841], [0.2, 5.576, 1.923], [3.916, 1.811, 2.788], [0.137, 0.144, 6.2], [3.534, 1.966, 11.054], [7.899, 4.647, 5.235], [6.639, 5.135, 10.433], [10.068, 8.502, 9.346], [7.327, 7.33, 0.905], [3.027, 4.391, 2.78], [4.231, 4.925, 11.038], [5.138, 7.009, 2.763], [5.112, 5.914, 7.877], [6.436, 6.716, 5.369], [9.202, 2.604, 6.392], [6.156, 11.042, 9.261], [4.533, 7.638, 10.876], [1.222, 9.141, 7.828], [1.86, 9.932, 2.959], [8.101, 11.05, 2.442], [0.649, 3.465, 6.948], [3.711, 7.808, 5.065], [1.326, 8.672, 10.716], [8.92, 4.536, 0.467], [9.761, 8.629, 1.67]], "Sr": [[8.567, 6.46, 9.976], [2.284, 6.29, 0.236], [8.731, 10.218, 4.743], [5.794, 1.056, 6.971], [0.422, 7.821, 3.302], [2.354, 5.277, 6.945], [2.663, 10.146, 5.474], [1.717, 1.023, 2.055], [8.13, 6.173, 3.314]]}}, "run_times": ["melt and quench on the learned potential PET-MAD-S 1.6 (with VASP's single points, to correct its pressure), 6 runs (97 to 102 atoms): 6,424 to 10,362 s each on 4 vCPUs (AMD EPYC).", "r²SCAN+rVV10 relaxation in VASP, 6 runs (97 to 102 atoms): 1,576 to 8,681 s each on 16 vCPUs (AMD EPYC).", "r²SCAN response to a field in VASP, 4 runs (97 to 102 atoms): 1,661 to 5,207 s each on 16 vCPUs (AMD EPYC, Intel Xeon).", "r²SCAN+rVV10 force constants in VASP, 4 runs (97 to 102 atoms): 1,204 to 2,211 s each on 16 vCPUs (AMD EPYC).", "r²SCAN+rVV10 elastic constants in VASP, 6 runs (97 to 102 atoms): 1,762 to 3,094 s each on 16 vCPUs (AMD EPYC).", "HSE06 levels in VASP, 4 runs (97 to 102 atoms): 475 to 569 s each on 16 vCPUs (AMD EPYC).", "r²SCAN optical spectrum in VASP, 4 runs (97 to 102 atoms): 787 to 1,160 s each on 16 vCPUs (AMD EPYC)."]}